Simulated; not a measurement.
{"material": "amorphous Sc₀.₉B₀.₁O₁.₅ on 4H-SiC", "family": "amorphous insulators on GaN and silicon carbide", "design": {"channel": "4H-SiC", "host": "Sc", "guest": "B", "share": 0.1, "nitrogen": 0}, "what": "one cell of amorphous Sc₀.₉B₀.₁O₁.₅", "formula": "Sc38B4O63", "method": "Quenched from the melt with the learned potential PET-MAD, which also gave the vibrations, and relaxed with its cell in r²SCAN (our DFT code). The gap with vibrations is from one snapshot, so its difference from the gap at rest is noisy. A gap is at Γ. It passes over one filled level for every 20 anions, and up to as many empty ones that are spread over fewer than ten atoms. The number of empty levels that are passed over is 0 in r²SCAN, 0 in HSE06, and in dielectric-dependent PBE0 0 at rest and 2 in the snapshot. So those four gaps may not all end on the same level. With no empty level passed over in each, and the same filled ones, the gaps would be 4.28, 5.51, 6.32 and 5.63 eV. Our DFT code is version 0.2.0, and VASP is version 6.6.1, in our patched build r10. PET-MAD gives forces in two ways, as the gradient of its energy and by a quicker direct prediction, which needn't agree with it. This cell was quenched with the gradient, and the glasses in the method's own check against measurements with the direct forces. The optical permittivity is from r²SCAN in VASP.", "check_against_measurements": {"summary": "Barriers for holes were compared with 18 photoemission values from three groups, mostly of simple oxides on GaN. A change of insulator within one group's values was 0.63 eV off, against 1.03 eV for predicting no change, but among the metal oxides alone it was hardly better than predicting no change. Barriers for electrons failed the same check (1.6 eV off, no better than no change), and oxynitrides, the interface's own dipole and the other properties are unchecked.", "properties": {"barrier for holes": {"bar": "missed, with an error in a change of 0.63 eV, where 0.5 was allowed and predicting no change gives 1.03", "least_change_taken_as_resolved": "0.65 eV"}}, "failed": {"barrier for electrons": "an error in a change of 1.63 eV, against a bar of 0.50 and 1.60 for predicting no change"}}, "known_limit": "Against 12 measured cases on GaN and SiC, ten of this method's conduction edges were within about 0.8 eV, as often high as low. MgO's was about 3 eV too low, and that of an oxide of Al and Ti 1.5 eV too high. So a change in the barrier for electrons between insulators was no better than predicting none.", "caveats": ["By our own rule, a cell is partly crystallised if its cations' strongest Bragg peak is over half a perfect crystal's. Glassy ones have 0.15 to 0.4 of it, and some lie between.", "The hybrid's gaps of these glasses can miss those of real films by about 2 eV either way. Silica's is 9.9 eV against a measured 8.9 (Afanas'ev and Stesmans, 2000), and MgO's barriers on GaN are 2.3 eV for holes and 0.1 for electrons, against a measured 1.2 and 2.8 (Supardan and colleagues, 2019)."], "quench_ps": 13.8, "partly_crystallised": false, "density_g_cm3": 3.516, "optical_permittivity_zz": 3.935, "gap_ev": {"r2scan": 4.28, "hse06": 5.511, "dielectric_dependent_pbe0": 6.321, "dielectric_dependent_pbe0_with_vibrations": 6.224}, "cations": {"B": {"anions_around": 3.0, "median_bond_angstrom": 1.38}, "Sc": {"anions_around": 5.789, "median_bond_angstrom": 2.099}}, "largest_force_left_ev_angstrom": 0.056, "structure_from_learned_potential": {"lattice_angstrom": [[10.943, 0.0, 0.0], [0.0, 10.943, 0.0], [0.0, 0.0, 10.943]], "sites_fractional": [["Sc", 0.8582, 0.7973, 0.7877], ["O", 0.1024, 0.3335, 0.7449], ["Sc", 0.3642, 0.3534, 0.5572], ["Sc", 0.7024, 0.0986, 0.2366], ["B", 0.1681, 0.0124, 0.3354], ["Sc", 0.9575, 0.0973, 0.7657], ["O", 0.8049, 0.7109, 0.299], ["Sc", 0.6649, 0.0995, 0.7642], ["Sc", 0.3589, 0.7657, 0.4788], ["O", 0.3002, 0.4299, 0.198], ["Sc", 0.3286, 0.6236, 0.7743], ["O", 0.7449, 0.5887, 0.5615], ["O", 0.6972, 0.1907, 0.5905], ["O", 0.1793, 0.8396, 0.034], ["O", 0.829, 0.4922, 0.1575], ["O", 0.4562, 0.7432, 0.8749], ["O", 0.936, 0.1479, 0.589], ["Sc", 0.0944, 0.1799, 0.4964], ["O", 0.2439, 0.1129, 0.3609], ["O", 0.447, 0.1999, 0.5491], ["Sc", 0.0837, 0.7136, 0.9088], ["Sc", 0.8518, 0.1762, 0.025], ["O", 0.3517, 0.6616, 0.1186], ["B", 0.0623, 0.3166, 0.061], ["Sc", 0.5962, 0.2668, 0.4503], ["O", 0.9967, 0.3371, 0.4558], ["Sc", 0.5183, 0.6236, 0.005], ["O", 0.7729, 0.2669, 0.1723], ["O", 0.0515, 0.2923, 0.1847], ["O", 0.1466, 0.0946, 0.6869], ["O", 0.9612, 0.3389, 0.9901], ["O", 0.1782, 0.3191, 0.0098], ["Sc", 0.5475, 0.8297, 0.7292], ["O", 0.2206, 0.9245, 0.2629], ["Sc", 0.5086, 0.3759, 0.8497], ["O", 0.4295, 0.9077, 0.3895], ["Sc", 0.8802, 0.9085, 0.3048], ["Sc", 0.2261, 0.9274, 0.7042], ["Sc", 0.2044, 0.1768, 0.8546], ["O", 0.3457, 0.1571, 0.1341], ["O", 0.5267, 0.1956, 0.8269], ["O", 0.3913, 0.5121, 0.9112], ["Sc", 0.3421, 0.8695, 0.9578], ["Sc", 0.1243, 0.5001, 0.4514], ["O", 0.6647, 0.0973, 0.0484], ["Sc", 0.8734, 0.6664, 0.4658], ["O", 0.6849, 0.9104, 0.2266], ["O", 0.8549, 0.4097, 0.7207], ["Sc", 0.639, 0.9125, 0.0342], ["O", 0.9387, 0.8376, 0.9473], ["O", 0.3055, 0.027, 0.8711], ["O", 0.9843, 0.5477, 0.3386], ["O", 0.545, 0.1292, 0.3333], ["Sc", 0.4885, 0.143, 0.0006], ["Sc", 0.396, 0.0201, 0.2471], ["O", 0.39, 0.9157, 0.6318], ["O", 0.5959, 0.9522, 0.8581], ["O", 0.4401, 0.676, 0.6253], ["Sc", 0.5674, 0.567, 0.5358], ["Sc", 0.0258, 0.9461, 0.0582], ["Sc", 0.4842, 0.0241, 0.5174], ["O", 0.8077, 0.0681, 0.3766], ["O", 0.8128, 0.1769, 0.848], ["O", 0.4609, 0.9468, 0.0846], ["Sc", 0.9882, 0.4516, 0.8386], ["Sc", 0.9327, 0.6334, 0.182], ["O", 0.0545, 0.0202, 0.3833], ["O", 0.8693, 0.8483, 0.4844], ["O", 0.2383, 0.7783, 0.8175], ["O", 0.009, 0.8113, 0.208], ["O", 0.8895, 0.0338, 0.1398], ["Sc", 0.2406, 0.2671, 0.2311], ["O", 0.5134, 0.6743, 0.3859], ["Sc", 0.8438, 0.31, 0.5687], ["B", 0.0843, 0.746, 0.6081], ["O", 0.1879, 0.8008, 0.5624], ["Sc", 0.8003, 0.0098, 0.5459], ["O", 0.6272, 0.9593, 0.6069], ["Sc", 0.67, 0.4145, 0.0972], ["O", 0.1591, 0.55, 0.8644], ["O", 0.7516, 0.359, 0.4126], ["O", 0.9107, 0.6171, 0.8433], ["Sc", 0.8891, 0.372, 0.2871], ["O", 0.0988, 0.6117, 0.0898], ["O", 0.2375, 0.4826, 0.641], ["Sc", 0.249, 0.5045, 0.0351], ["O", 0.2556, 0.6379, 0.3663], ["O", 0.6486, 0.7358, 0.064], ["O", 0.5653, 0.5429, 0.1783], ["O", 0.6472, 0.4959, 0.9252], ["Sc", 0.7324, 0.5429, 0.7591], ["O", 0.3152, 0.3208, 0.7601], ["O", 0.8367, 0.9711, 0.7301], ["B", 0.213, 0.387, 0.7234], ["O", 0.4837, 0.4278, 0.437], ["O", 0.2278, 0.338, 0.437], ["Sc", 0.1918, 0.7441, 0.1979], ["O", 0.5257, 0.3162, 0.0315], ["O", 0.6941, 0.7252, 0.7579], ["O", 0.0389, 0.6394, 0.5588], ["Sc", 0.6361, 0.7295, 0.2479], ["O", 0.033, 0.8015, 0.7093], ["O", 0.046, 0.0967, 0.934], ["Sc", 0.4096, 0.5484, 0.2816], ["O", 0.5653, 0.4568, 0.6886]]}, "structure_after_r2scan": {"lattice_angstrom": [[11.125, -0.142, -0.108], [-0.142, 10.972, 0.379], [-0.108, 0.379, 10.693]], "sites_fractional": [["Sc", 0.8529, 0.7924, 0.7703], ["O", 0.1012, 0.3508, 0.7114], ["Sc", 0.3854, 0.3501, 0.5784], ["Sc", 0.6978, 0.0992, 0.239], ["B", 0.1886, 0.9942, 0.3908], ["Sc", 0.9588, 0.0707, 0.7854], ["O", 0.8019, 0.7015, 0.2929], ["Sc", 0.6673, 0.1106, 0.759], ["Sc", 0.3545, 0.7784, 0.4658], ["O", 0.2915, 0.4231, 0.1983], ["Sc", 0.3162, 0.6471, 0.7581], ["O", 0.7348, 0.5976, 0.5598], ["O", 0.7084, 0.1892, 0.5831], ["O", 0.2176, 0.8881, 0.0987], ["O", 0.8263, 0.4932, 0.1503], ["O", 0.4467, 0.751, 0.8628], ["O", 0.9399, 0.1419, 0.6025], ["Sc", 0.109, 0.1983, 0.5536], ["O", 0.2096, 0.09, 0.3002], ["O", 0.4623, 0.2001, 0.5527], ["Sc", 0.068, 0.7083, 0.8928], ["Sc", 0.8548, 0.1761, 0.0274], ["O", 0.3474, 0.6615, 0.1113], ["B", 0.051, 0.3249, 0.0514], ["Sc", 0.6036, 0.2843, 0.4496], ["O", 0.0025, 0.3389, 0.4576], ["Sc", 0.5139, 0.626, 0.9968], ["O", 0.7775, 0.2646, 0.1716], ["O", 0.0399, 0.291, 0.1771], ["O", 0.1396, 0.0978, 0.7276], ["O", 0.9548, 0.3459, 0.974], ["O", 0.1678, 0.3334, 0.0076], ["Sc", 0.5486, 0.8367, 0.717], ["O", 0.2061, 0.8771, 0.3553], ["Sc", 0.4958, 0.384, 0.8585], ["O", 0.4279, 0.9256, 0.3589], ["Sc", 0.8594, 0.8939, 0.2927], ["Sc", 0.2309, 0.9389, 0.6932], ["Sc", 0.2162, 0.1635, 0.8879], ["O", 0.3186, 0.1487, 0.0796], ["O", 0.5382, 0.2114, 0.8238], ["O", 0.3814, 0.5204, 0.9067], ["Sc", 0.3457, 0.865, 0.9601], ["Sc", 0.1308, 0.4891, 0.4608], ["O", 0.6681, 0.1023, 0.0456], ["Sc", 0.8743, 0.6587, 0.466], ["O", 0.6819, 0.905, 0.2299], ["O", 0.845, 0.4137, 0.7128], ["Sc", 0.6417, 0.9206, 0.0306], ["O", 0.9601, 0.8562, 0.9223], ["O", 0.3214, 0.0223, 0.8608], ["O", 0.9951, 0.5503, 0.3295], ["O", 0.5658, 0.1529, 0.3385], ["Sc", 0.4926, 0.1388, 0.9923], ["Sc", 0.3358, 0.988, 0.2057], ["O", 0.3883, 0.9214, 0.6132], ["O", 0.5956, 0.9584, 0.8489], ["O", 0.4473, 0.6903, 0.6193], ["Sc", 0.5584, 0.5806, 0.5338], ["Sc", 0.0309, 0.9444, 0.0634], ["Sc", 0.4891, 0.0341, 0.4895], ["O", 0.8286, 0.0605, 0.3624], ["O", 0.8219, 0.1649, 0.8462], ["O", 0.4668, 0.952, 0.0786], ["Sc", 0.9889, 0.454, 0.8139], ["Sc", 0.9279, 0.6338, 0.1753], ["O", 0.1628, 0.0213, 0.5089], ["O", 0.8662, 0.8391, 0.4836], ["O", 0.2224, 0.7946, 0.84], ["O", 0.0056, 0.8104, 0.2109], ["O", 0.8837, 0.0151, 0.1268], ["Sc", 0.2286, 0.256, 0.1906], ["O", 0.5, 0.6834, 0.3733], ["Sc", 0.8535, 0.306, 0.5707], ["B", 0.0915, 0.7208, 0.6168], ["O", 0.2117, 0.751, 0.6038], ["Sc", 0.8035, 0.0089, 0.54], ["O", 0.6272, 0.9569, 0.5807], ["Sc", 0.6644, 0.412, 0.1035], ["O", 0.15, 0.5562, 0.8507], ["O", 0.7633, 0.3702, 0.4107], ["O", 0.9033, 0.6142, 0.8394], ["Sc", 0.8964, 0.3707, 0.2852], ["O", 0.0964, 0.6331, 0.0795], ["O", 0.2625, 0.4918, 0.6454], ["Sc", 0.2435, 0.5192, 0.0308], ["O", 0.2547, 0.6253, 0.3674], ["O", 0.6417, 0.7416, 0.0565], ["O", 0.5601, 0.54, 0.1782], ["O", 0.6355, 0.4983, 0.9266], ["Sc", 0.725, 0.5408, 0.7577], ["O", 0.3059, 0.3151, 0.7747], ["O", 0.8237, 0.9647, 0.7279], ["B", 0.2185, 0.3924, 0.7198], ["O", 0.4839, 0.4366, 0.4369], ["O", 0.2327, 0.3266, 0.4799], ["Sc", 0.1788, 0.7364, 0.2198], ["O", 0.521, 0.3099, 0.0412], ["O", 0.6876, 0.723, 0.758], ["O", 0.0397, 0.621, 0.5626], ["Sc", 0.6314, 0.7218, 0.2435], ["O", 0.0275, 0.7886, 0.6941], ["O", 0.0499, 0.1065, 0.9581], ["Sc", 0.4035, 0.5437, 0.2801], ["O", 0.5526, 0.4553, 0.6856]]}, "run_times": ["r²SCAN and HSE06 on the channel's crystal in our DFT code (8 atoms): 8 s on 16 vCPUs (Intel Xeon).", "melt and quench of the insulator on the channel with PET-MAD, 10 runs (280 atoms): 697 to 3,211 s each on 16 vCPUs (AMD EPYC, Intel Xeon).", "r²SCAN relaxation of the stack in our DFT code, 10 runs (376 atoms): 186 to 417 s each on 16 vCPUs (Intel Xeon).", "melt, quench and vibrations of the glass with PET-MAD, on its energy's gradient, 6 runs (105 atoms): 2,030 to 2,257 s each on 4 vCPUs (Intel Xeon).", "r²SCAN relaxation of the glass in our DFT code, 6 runs (105 atoms): 123 to 347 s each on 16 vCPUs (AMD EPYC).", "levels of the glass in our DFT code, once with HSE06 and twice with dielectric-dependent PBE0, 6 runs (105 atoms): 211 to 444 s each on 16 vCPUs (AMD EPYC, Intel Xeon)."]}